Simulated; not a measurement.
{"formula": "ZnSnP2", "space_group": "P-4m2", "property": "effective masses", "method": {"name": "r²SCAN without spin–orbit coupling or phonons, as the bare bands' conductivity masses, averaged over each edge's carriers at 300 K", "program": "The DFT code and BoltzTraP2 26.3.1", "known_error": "In our tests against HSE06 with spin–orbit coupling, r²SCAN's mean masses were 8% off for the electrons of 12 semiconductors and 13% off for the holes of nine, which were mostly too light."}, "notes": ["A carrier's mass is the harmonic mean over directions.", "The distance to the next band is the least at one k-point, among the states within 0.1 eV of the edge.", "Spin–orbit coupling on its heavy atoms can change the masses markedly.", "Spin–orbit coupling splits a degenerate valence top, and can make the holes' density-of-states mass lighter."], "structure": {"cell": {"a": 4.004, "c": 5.634}, "sites": [["Zn", "1a", 0, 0, 0], ["Sn", "1c", 0.5, 0.5, 0.5], ["P", "2g", 0, 0.5, 0.2269]], "relaxed_in": "r²SCAN", "starting_structure": "a calculated one from the Alexandria database"}, "values": {"electron_mass_mₑ": 0.19, "electron_masses_by_direction_mₑ": {"in the ab plane": 0.18, "along c": 0.21}, "electron_density_of_states_mass_mₑ": 0.31, "effective_density_of_conduction_states_at_300_K_per_cm3": 4.3e+18, "conduction_bottom_at": "R", "distance_to_the_next_conduction_band_eV": 0.64, "hole_mass_mₑ": 0.4, "hole_masses_by_direction_mₑ": {"in the ab plane": 0.38, "along c": 0.42}, "hole_density_of_states_mass_mₑ": 0.93, "effective_density_of_valence_states_at_300_K_per_cm3": 2.3e+19, "valence_top_at": "Γ", "distance_to_the_next_valence_band_eV": 0.0}, "ground_state": {"method": "r²SCAN", "program": "dft", "energy_above_hull_meV_per_atom": 0, "magnetic_order": "none"}, "notes_on_the_results": {"notes": ["Two bands meet at the valence top.", "The remaining notes are on the crystal's structure and ground state.", "At its size, the gap in r²SCAN is typically 20 to 40% too narrow, by our tests, and can be under half the real one."]}, "run_times": {"this_property": ["r²SCAN single point with band energies, 6 runs (4 atoms, 256 k-points): from 7 s (bands at 320 k-points) to 22 s (bands at 248 k-points) on 4 vCPUs, summing to 80 s.", "BoltzTraP2, band interpolation and Boltzmann transport (4 atoms, 4 bands, 741 irreducible k-points): 33 s on 4 vCPUs (AMD EPYC).", "Together these used 7.5 vCPU-minutes."]}}